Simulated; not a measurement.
{"formula": "PuSnBr6", "space_group": "C2/m", "property": "refractive index and optical absorption", "method": {"name": "r²SCAN+rVV10 by independent particles, moved to HSE06's gap, without excitons, local fields, phonons or spin–orbit coupling", "program": "dft", "known_error": "We have no test on magnets, and in our tests on 54 other crystals with direct gaps over 1.2 eV, it missed the refractive index measured below the gap by 3% on average."}, "notes": ["Spin–orbit coupling, which is left out, splits a partly filled f shell, and may change the gap and this spectrum markedly.", "The onsets share the error of HSE06's gap. We have no test on such magnets, and in our tests on four magnetic dioxides of actinides HSE06 missed the measured gap by 0.3 eV on average.", "The remaining notes are on the crystal's structure and ground state.", "A partly filled 5f shell has several states in r²SCAN, and a calculation can end in one that is up to 0.1 eV per atom above the lowest, with another gap and another ranking of the magnetic orders.", "r²SCAN puts the filled 5f levels of plutonium too high and the empty ones too low, so the real gap may be much wider than r²SCAN's, as it was by 1.5 to 2 eV in our tests of three dioxides.", "The ground state's band edges weren't searched for again with spin–orbit coupling, so its gap with that may be too wide. The ground state's two gaps alone don't show whether spin–orbit coupling has inverted the bands.", "r²SCAN+rVV10 can choose the wrong magnetic order, or give one to a crystal that really has none."], "caution": "Some of these results are doubtful; see the notes after them.", "structure": {"cell": {"a": 7.084, "b": 11.505, "c": 7.036, "beta": 106.21}, "sites": [["Pu", "2a", 0, 0, 0], ["Sn", "2d", 0, 0.5, 0.5], ["Br", "4i", 0.2563, 0, 0.7689], ["Br", "8j", 0.2329, 0.165, 0.2475]], "relaxed_in": "r²SCAN+rVV10", "starting_structure": "a calculated one from the Alexandria database"}, "values": {"refractive_index_at_long_wavelengths": 3.23, "electronic_permittivity": 10.4, "refractive_index_at_589_nm": 2.16, "refractive_index_at_589_nm_by_polarisation": {"at 5° from c": 2.11, "along b": 2.18, "nearly perpendicular to the bc plane": 2.21}, "birefringence_at_long_wavelengths": 2.214, "birefringence_at_589_nm": 0.1, "abbe_number": null, "onset_of_direct_absorption_at_1_per_μm_eV": 0.61, "onset_above_band_gap_eV": 0.1, "onset_of_direct_absorption_at_10_per_μm_eV": 0.62, "direct_absorption_at_589_nm_per_μm": 6.1, "efficiency_of_an_ideal_solar_cell_0.5_μm_thick_by_direct_absorption_percent": 13.9}, "ground_state": {"method": "r²SCAN+rVV10", "program": "dft", "energy_above_hull_meV_per_atom": 82, "magnetic_order": "antiferromagnetic", "kind_of_order_is_decided_in_this_method": false}, "notes_on_the_results": {"notes": ["Every transition is moved up by 0.43 eV, which makes the least direct gap 0.61 eV, as in HSE06. The band gap in HSE06 is 0.51 eV, and without phonons nothing is absorbed between the two.", "The transition across r²SCAN+rVV10's least direct gap is weak: its Kane energy 2|p|²/m is 0.10 eV, as a mean over polarisations. No transition at that point up to 3.0 eV higher has a mean Kane energy of 1 eV. But absorption is strong just above that gap, so the transition across the least direct gap doesn't describe the edge.", "Some polarisation reaches 1 per μm at 0.61 eV, and at 1.74 eV all of them do, a spread of 1.13 eV. The first polarisation lies at 22° from a and the last along b, 90° apart.", "Up to 8 eV, the mean ε₂, smoothed by 0.1 eV, has peaks of 13 at 0.7 eV, 1.5 at 2.2 eV, 4.7 at 4.5 eV and 5.1 at 6.8 eV.", "Light of 589 nm lies above the direct gap, so the index there is the real part of a complex one, which we haven't tested and which can change fast with the wavelength. The mean index doesn't rise from 656 nm to 486, where it is 2.05 and 2.04, so it has no Abbe number.", "Sunlight (AM1.5G) offers 66.4 mA/cm² above the band gap of 0.51 eV, of which a film 500 nm thick on a mirror, with no reflection at its front, absorbs 60.2 by direct transitions. With only the radiative loss of a perfect absorber with that gap, a film's efficiency would be 13.9%. That is as uncertain as the absorption near the edge.", "The shift exceeds the gap that it corrects, so the strength of the absorption near the edge is uncertain. Where that absorption is strong, the index is uncertain too, even at long wavelengths. In a magnet one shift for all transitions is crude, and those within an ion's own shell, which colour many such crystals, are missing. Its magnetic order, with its orbitals, has less symmetry than the given structure, and so adds to any difference between polarisations. Domains, or warmth, would average that part out. Local fields would lower the index and the absorption most for light polarised perpendicular to its layers. In our tests on four layered semiconductors, that index less the one within the layers was 0.2 to 0.6 too high, so a large birefringence may be half the real one, and a small one many times too small or of the wrong sign. With Pu, spin–orbit coupling could lower the edge by anything from almost nothing to about 1.2 eV, and no value from this spectrum is corrected for that. If p, d or f levels of Pu form a band edge, spin–orbit coupling mixes them, which can brighten a weak or forbidden transition, though not one that parity forbids, and can shrink the spread between polarisations. r²SCAN+rVV10 misplaces the f levels of Pu, so the transitions from or to them are unreliable.", "The remaining notes are on the crystal's structure and ground state.", "The ground state's moments on plutonium are the spins alone, without the orbital moments that spin–orbit coupling brings. The real moments on plutonium, and their order, may be quite different, or they may vanish."]}, "run_times": {"this_property": ["HSE06 single point with band energies, 3 runs (32 atoms, 9 k-points, spin-polarised): from 38 min (bands at 5 k-points) to 61 min (bands at 10 k-points) on 32 vCPUs (Intel Xeon), summing to 2.7 h.", "PBEsol+U single point, 2 runs (32 atoms, 9 k-points, spin-polarised): 55 s to 1.8 min each on 4 vCPUs (Intel Xeon).", "PBEsol+U search for the lowest filling of the orbitals (32 atoms, 9 k-points, spin-polarised, light settings): 6.9 min on 16 vCPUs (Intel Xeon).", "r²SCAN+rVV10 single point with independent-particle optics (32 atoms, 120 k-points, 235 empty bands, k·p interpolation between the k-points, spin-polarised): 2.9 h on 32 vCPUs (Intel Xeon).", "r²SCAN+rVV10 single point with independent-particle optics (32 atoms, 120 k-points, 1 k-point for the optics, 91 empty bands, spin-polarised): 13 min on 16 vCPUs (Intel Xeon).", "Together these used 183 vCPU-hours."]}}